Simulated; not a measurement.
{"formula": "Sr(NO3)2", "space_group": "Pa-3", "property": "surface energy and band edges", "of": {"face": "(1 0 0)", "termination": "2 O, with N at 0.51 Å, O at 1.53 Å, Sr at 1.74 Å, O at 1.96 Å, N at 2.98 Å and O at 3.45 Å beneath it as cut"}, "method": {"name": "r²SCAN on a slab, with HSE06 for the band edges that are marked so", "program": "dft", "known_error": "In our tests on ten faces, ionisation energies were on average 0.4 eV off in HSE06 and 0.8 in r²SCAN, and up to 1.1 and 1.7 too low (MgO), and seven faces' affinities 0.3 and 0.4 eV off on average, and up to 0.9 and 1.2; the surface energy is untested."}, "notes": ["The band edges are the crystal's own, and leave out the face's states in the gap.", "The cut breaks 13.3 Sr–O (2.71 to 2.82 Å) bonds per nm², for the two new faces together.", "The slab is bare and stoichiometric. A learned potential (PET-OMat) chose its cut and starting positions, from which r²SCAN relaxed it, with its middle held. A reconstruction may have been missed.", "The remaining notes are on the crystal's structure and ground state.", "The gap in r²SCAN is typically 20 to 30% too narrow, by our tests."], "structure": {"cell": {"a": 7.767}, "sites": [["Sr", "4a", 0, 0, 0], ["N", "8c", 0.3412, 0.3412, 0.3412], ["O", "24d", 0.0273, 0.7296, 0.7806]], "relaxed_in": "r²SCAN", "starting_structure": "a measured one from the Crystallography Open Database", "slab": {"atoms": 108, "thickness_A": 23.3, "surface_cell": {"a": 7.77, "b": 7.77, "gamma": 90.0}}}, "values": {"surface_energy_J_per_m2": 0.28, "ionisation_energy_eV": 8.64, "electron_affinity_eV": 4.24, "ionisation_energy_hse06_eV": 9.64, "electron_affinity_hse06_eV": 3.76, "gap_at_face_eV": 3.71, "filled_surface_states_above_valence_top_eV": 0.69, "tensile_surface_stress_averaged_over_directions_N_per_m": 0.5, "outer_atoms_move_out_from_slab_middle_A": {"O": {"least": -0.07, "greatest": 0.07}}}, "ground_state": {"method": "r²SCAN", "program": "dft", "energy_above_hull_meV_per_atom": 0, "magnetic_order": "none"}, "run_times": {"this_property": ["The learned potential PET-OMat, first guess at the structure, which DFT may not use (36 atoms): 16 s on 4 vCPUs (Intel Xeon).", "The learned potential PET-OMat, screening and relaxations of candidate slabs, 4 runs: from 4.7 min (at most 128 atoms, 1 face) to 12 min (at most 200 atoms, 3 faces) on 16 vCPUs (AMD EPYC), summing to 31 min.", "r²SCAN relaxation in a fixed cell, 2 runs (cell with vacuum): 41 s (72 atoms, 9 k-points, 7 steps) and 63 s (108 atoms, 4 k-points, 10 steps) on 16 vCPUs (AMD EPYC).", "r²SCAN relaxation in a fixed cell (72 atoms, 6 k-points, cell with vacuum, 7 steps): 5 s on one H100 GPU.", "r²SCAN single point, 6 runs: from 9 s (36 atoms, 24 k-points) to 2.1 min (72 atoms, 6 k-points, cell with vacuum) on 4 vCPUs, summing to 4.3 min.", "r²SCAN relaxation in a fixed cell, 3 runs (cell with vacuum): from 65 s (108 atoms, 6 k-points, 8 steps) to 77 s (108 atoms, 9 k-points, 8 steps) on 16 vCPUs (AMD EPYC), summing to 3.5 min.", "r²SCAN single point, 5 runs (cell with vacuum): from 18 s (108 atoms, 4 k-points) to 39 s (180 atoms, 4 k-points) on 16 vCPUs (AMD EPYC), summing to 2.3 min.", "r²SCAN single point (72 atoms, 4 k-points, cell with vacuum): 45 s on 4 vCPUs (AMD EPYC).", "r²SCAN single point with band energies, 3 runs (cell with vacuum): from 84 s (180 atoms, 4 k-points, bands at 6 k-points) to 1.7 min (108 atoms, 9 k-points, bands at 16 k-points) on 16 vCPUs (AMD EPYC), summing to 4.6 min.", "r²SCAN single point with band energies (36 atoms, 3×3×3 k-mesh, bands at 1 k-point): 12 s on 4 vCPUs (AMD EPYC).", "HSE06 single point (36 atoms, 3×3×3 k-mesh): 20 s on 16 vCPUs (AMD EPYC).", "HSE06 single point with band energies (36 atoms, 3×3×3 k-mesh, bands at 1 k-point): 25 s on 16 vCPUs (AMD EPYC).", "HSE06 single point, 3 runs (4 k-points, cell with vacuum): from 80 s (72 atoms) to 2.2 min (108 atoms) on 16 vCPUs (AMD EPYC), summing to 5.0 min.", "Together these used 13 vCPU-hours and 5 s of an H100.", "These runs were for 3 cuts of its faces together."]}}